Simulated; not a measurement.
{"formula": "Tl2MgGeSe4", "space_group": "I-42m", "property": "spin–orbit splittings at the band edges", "method": {"name": "r²SCAN with spin–orbit coupling", "program": "dft", "known_error": "In our tests on 11 semiconductors with no atom heavier than tellurium, r²SCAN's split-off energies were typically 5% under the measured ones (in Carrier and Wei, arXiv:cond-mat/0403409), while its gaps are usually too narrow, and its spin splittings have had only one test against measurement (Sakano et al., arXiv:1205.3005)."}, "notes": ["The bands, and so the gap, were made self-consistent with spin–orbit coupling, with no atom moved.", "Coordinates of k are in the reciprocal axes of the conventional cell.", "The remaining notes are on the crystal's structure and ground state.", "Without spin–orbit coupling, a narrow gap in r²SCAN+rVV10 of a compound of Sb, Te, Hg or Tl can be too wide as well as too narrow.", "With spin–orbit coupling a gap in r²SCAN+rVV10 is usually too narrow, so it needn't be nearer the real one than the gap without."], "structure": {"cell": {"a": 8.029, "c": 6.583}, "sites": [["Tl", "4c", 0, 0.5, 0], ["Mg", "2a", 0, 0, 0], ["Ge", "2b", 0, 0, 0.5], ["Se", "8i", 0.1642, 0.1642, 0.2754]], "relaxed_in": "r²SCAN+rVV10", "starting_structure": "a calculated one, made by putting other elements into a structure from the Materials Project or the Crystallography Open Database and relaxing it with the learned potential PET-OMat"}, "values": {"r²SCAN_gap_without_the_coupling_eV": 0.87, "r²SCAN_gap_with_the_coupling_eV": 0.65, "valence_top_at": "zone-boundary point k = (1, 0, 0)", "conduction_bottom_at": "zone-boundary point k = (1, 0, 0)", "valence_spin_splitting_meV": 0, "valence_spin_splitting_coefficient_α_eV_Å": "under 0.05", "conduction_spin_splitting_meV": 0, "conduction_spin_splitting_coefficient_α_eV_Å": 0.06}, "ground_state": {"method": "r²SCAN+rVV10", "program": "dft", "energy_above_hull_meV_per_atom": 0, "magnetic_order": "none"}, "notes_on_the_results": {"notes": ["Without the coupling, neither edge is a threefold level that lies clear of the other bands, so no split-off energy is given.", "Spins at the valence edge: the band's two branches lie within 1 meV of each other. Near the zone-boundary point k = (1, 0, 0) they have no splitting that is linear in k, or one with a coefficient under 0.05 eV Å. The fit gives about 0.036, which is too small to be resolved here.", "Spins at the conduction edge: the band's two branches lie within 1 meV of each other. Near the zone-boundary point k = (1, 0, 0) they part by 2αk, with a linear coefficient α of 0.06 eV Å across [0 0 1] and next to nothing along it. The spins turn the opposite way to k as k goes round the point, in Dresselhaus's pattern. Their component along any one axis makes up at most 50% of their squared length, with each direction of k weighted by its splitting squared. Rashba's pattern makes up 0% of the spins' squared length, with the same weights."]}, "run_times": {"this_property": ["r²SCAN single point, 2 runs (8 atoms): 4 s (45 k-points) and 8 s (192 k-points) on 4 vCPUs (AMD EPYC).", "r²SCAN single point with band energies, 2 runs (8 atoms, 5×5×5 k-mesh): 7 s (bands at 3 k-points) and 15 s (bands at 59 k-points) on 4 vCPUs (AMD EPYC).", "r²SCAN+SOC single point with band energies (8 atoms, 4×4×4 k-mesh, with a search for the band edges over many further k-points): 24 s on 16 vCPUs (AMD EPYC).", "Together these used 8.7 vCPU-minutes."]}}